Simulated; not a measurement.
{"formula": "K2MnBr2F2", "space_group": "I4/mmm", "property": "refractive index and optical absorption", "method": {"name": "r²SCAN+U by independent particles, moved to HSE06's gap, without excitons, local fields, phonons or spin–orbit coupling", "program": "dft", "known_error": "We have no test on magnets, and in our tests on 54 other crystals with direct gaps over 1.2 eV, it missed the refractive index measured below the gap by 3% on average."}, "notes": ["In a magnet one shift for all transitions is crude, and those within an ion's own shell, which colour many such crystals, are missing.", "The onsets share the error of HSE06's gap. We have no test on such salts of divalent manganese, and in our tests on ten ionic halides without moments, to which it gave 4 to 6 eV, HSE06 was 1.1 to 2.6 eV narrower than the measured band gap.", "The remaining notes are on the crystal's structure and ground state.", "In our tests on five chlorides and bromides, the gap in r²SCAN with a U was up to 1.5 eV too narrow. We have tested no fluoride, whose gap may be several eV too narrow.", "r²SCAN+U can choose the wrong magnetic order, or give one to a crystal that really has none."], "structure": {"cell": {"a": 4.402, "c": 16.127}, "sites": [["K", "4e", 0, 0, 0.3801], ["Mn", "2a", 0, 0, 0], ["Br", "4e", 0, 0, 0.1645], ["F", "4c", 0, 0.5, 0]], "relaxed_in": "r²SCAN+U (U = 1.7 eV on Mn)", "starting_structure": "a calculated one from the Alexandria database"}, "values": {"refractive_index_at_long_wavelengths": 1.65, "electronic_permittivity": 2.73, "refractive_index_at_589_nm": 1.68, "refractive_index_at_589_nm_by_polarisation": {"across c": 1.65, "along c": 1.72}, "birefringence_at_long_wavelengths": 0.067, "birefringence_at_589_nm": 0.074, "abbe_number": 44, "onset_of_direct_absorption_at_1_per_μm_eV": 5.77, "onset_above_band_gap_eV": 0.57, "onset_of_direct_absorption_at_10_per_μm_eV": 6.41, "direct_absorption_at_589_nm_per_μm": 0, "efficiency_of_an_ideal_solar_cell_0.5_μm_thick_by_direct_absorption_percent": 0.0}, "ground_state": {"method": "r²SCAN+U", "program": "dft", "energy_above_hull_meV_per_atom": 28, "magnetic_order": "antiferromagnetic"}, "notes_on_the_results": {"notes": ["Every transition is moved up by 0.73 eV, which makes the least direct gap 5.53 eV, as in HSE06. The band gap in HSE06 is 5.20 eV, and without phonons nothing is absorbed between the two.", "The transition across r²SCAN+U's least direct gap is forbidden or nearly so: its Kane energy 2|p|²/m is under 0.01 eV. The first transition at that point whose mean Kane energy is 1 eV or more lies 0.33 eV higher.", "Some polarisation reaches 1 per μm at 5.73 eV, and at 5.87 eV all of them do, a spread of 0.14 eV. By axis, it is first reached at 5.86 eV across c and 5.73 eV along c.", "Up to 13 eV, the mean ε₂, smoothed by 0.1 eV, has peaks of 2.4 at 7.5 eV, 4.1 at 9.5 eV and 3.6 at 11.0 eV."]}, "run_times": {"this_property": ["HSE06 single point with band energies (14 atoms, 3×3×3 k-mesh, bands at 5 k-points, spin-polarised): 16 s on 16 vCPUs (Intel Xeon).", "r²SCAN+U single point with independent-particle optics (14 atoms, 144 k-points, 36-point k-mesh for the optics, 130 bands, k·p interpolation between the k-points, spin-polarised): 28 s on 16 vCPUs (Intel Xeon).", "r²SCAN+U single point with independent-particle optics (14 atoms, 144 k-points, 1 k-point for the optics, 44 empty bands, spin-polarised): 19 s on 16 vCPUs (AMD EPYC).", "Together these used 17 vCPU-minutes."]}}